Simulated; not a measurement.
{"formula": "NaMnVO4", "space_group": "Cmcm", "property": "relaxed structure and formation energy", "method": {"name": "r²SCAN+U (U = 1.7 eV on Mn and 1 eV on V)", "program": "dft", "known_error": "On oxides and halides with a U in our tests, it missed measured formation enthalpies by 0.03 eV per atom and volumes by 1% on average. Its competing phases and elements may have used any of our builds. Put on one zero, their energies agreed within 0.13 meV per atom in nine of ten, but about one magnetic run in fifty ended in another state."}, "notes": ["A learned potential took the relaxation's first steps, and DFT finished it. No distortion of lower symmetry was looked for, except any that an order of spins or orbitals brings, so the crystal may be unstable against one.", "The hull is built from a list of measured and predicted phases of these elements, in the same method. Most of those were relaxed by a learned potential and then loosely by DFT, which in a few left the potential's cell as it was.", "The energies of the metals with a U, and of O₂, F₂ and Cl₂, each have a shift that is fitted to measured formation enthalpies.", "A label such as O1 counts that element's sites, in the structure's order.", "The formation energy is relative to bcc Na, Mn's fitted energy, V's fitted energy and O₂'s fitted energy.", "Its gap is called direct or indirect in the zone of the magnetic cell, which is twice as large as the crystal's primitive cell and folds its bands.", "In our tests on oxides of divalent Mn or Ni, the gap in r²SCAN with a U was mostly too narrow, by up to 1.8 eV.", "r²SCAN+U can choose the wrong magnetic order, or give one to a crystal that really has none."], "structure": {"cell": {"a": 5.702, "b": 8.891, "c": 6.876}, "sites": [["Na", "4c", 0, 0.3164, 0.25], ["Mn", "4a", 0, 0, 0], ["V", "4c", 0, 0.6544, 0.25], ["O", "8f", 0, 0.2311, 0.5545], ["O", "8g", 0.2512, 0.0398, 0.25]], "relaxed_in": "r²SCAN+U (U = 1.7 eV on Mn and 1 eV on V)", "before_relaxation": {"source": "a calculated one from the Open Quantum Materials Database", "space_group": "Cmcm", "cell": {"a": 5.663, "b": 8.913, "c": 6.802}, "sites": [["Na", "4c", 0, 0.3199, 0.25], ["Mn", "4a", 0, 0, 0], ["V", "4c", 0, 0.6527, 0.25], ["O", "8f", 0, 0.2312, 0.551], ["O", "8g", 0.248, 0.0358, 0.25]]}}, "values": {"formation_energy_eV_per_atom": -2.323, "energy_above_hull_meV_per_atom": 0, "band_gap_eV": 2.73, "gap_is_direct": false, "least_direct_gap_eV": 2.78, "density_g_per_cm3": 3.67, "volume_Å3_per_atom": 12.45, "magnetic_order": "antiferromagnetic", "kind_of_order_is_decided_in_this_method": true, "net_moment_μB_per_formula_unit": 0.0, "dimensions_of_bonding": 3, "is_polar": false, "nearest_neighbours_Å": {"V–O": 1.69, "Mn–O": 2.09, "Na–O": 2.23}, "neighbours": {"Na": "6 O (2 at 2.23, 2 at 2.44 and 2 at 2.85 Å) [4 more O at 3.18 Å]", "Mn": "6 O (2 at 2.09 and 4 at 2.27 Å) [MnO₆ octahedron, angles 78 to 102°]", "V": "4 O (2 at 1.69 and 2 at 1.75 Å) [VO₄ tetrahedron]", "O1": "1 V at 1.69 Å, 1 Mn at 2.09 Å and 1 Na at 2.23 Å", "O2": "1 V at 1.75 Å, 2 Mn at 2.27 Å and 2 Na at 2.44 and 2.85 Å"}, "shortest_distances_of_other_pairs_Å": {"Na–V": 3.01, "Na–Mn": 3.3, "Mn–Mn": 3.44, "Mn–V": 3.52}, "lowest_mixture_of_other_formulas": [{"formula": "NaMn4V3O12", "space_group": "I-42d", "share_of_atoms": 0.714, "formation_energy_eV_per_atom": -2.323, "structure_is_by_analogy": true}, {"formula": "Na3VO4", "space_group": "Pmn2_1", "share_of_atoms": 0.286, "formation_energy_eV_per_atom": -2.288, "structure_is_from": "the Materials Project"}], "energy_above_that_mixture_meV_per_atom": -11}, "measured": ["Measured on NaMnVO4 (Pnma): volume 12.49 Å³/atom (293 K, diffraction)."], "notes_on_the_results": {"notes": ["Through its 6 O, Na shares faces with 2 Mn, an edge with 1 V, and corners with 4 Na (Na–O–Na 175°), 4 Mn and 4 V. Through its 6 O, Mn shares faces with 2 Na, edges with 2 Mn, and corners with 4 Na and 6 V. Through its 4 O, V shares an edge with 1 Na, and corners with 4 Na and 6 Mn.", "Another structure of this formula, a measured one (COD 4316549) in space group Pnma, lies 4 meV per atom below the crystal, which counts as a tie, and has nearly the same volume.", "Occupations of the d shells' natural orbitals, out of 1 for each spin, with U = 1.7 eV on Mn and 1 eV on V: Mn, majority 1.00, 0.99 × 2, 0.98, 0.96 and minority 0.10, 0.07, 0.03 × 2, 0.02; V, 0.36, 0.35, 0.34, 0.30, 0.29 in both spins."]}, "run_times": {"relaxation_and_ground_state": ["The learned potential PET-OMat, first guess at the structure, which DFT may not use (14 atoms): 14 s on 4 vCPUs (AMD EPYC).", "r²SCAN+U single point, 12 runs (spin-polarised): from 9 s (14 atoms, 45 k-points, light settings) to 35 s (28 atoms, 24 k-points, light settings) on 4 vCPUs (Intel Xeon), summing to 3.8 min.", "r²SCAN+U single point, 3 runs (spin-polarised): from 13 s (28 atoms, 32 k-points, light settings) to 18 s (14 atoms, 240 k-points) on 16 vCPUs (Intel Xeon), summing to 48 s.", "r²SCAN+U relaxation (14 atoms, 48 k-points, spin-polarised, 6 steps): 15 s on 16 vCPUs (Intel Xeon).", "r²SCAN+U single point with band energies, 2 runs (28 atoms, 120 k-points, spin-polarised): 18 s (bands at 46 k-points) and 21 s (bands at 57 k-points) on 16 vCPUs (AMD EPYC).", "Together these used 43 vCPU-minutes."]}}